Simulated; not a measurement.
{"formula": "Sr3Ti2O7", "space_group": "I4/mmm", "property": "relaxed structure and ground state", "method": {"name": "r²SCAN", "program": "VASP 6.6.1", "in_general": "The crystal is relaxed with density functional theory in VASP, a plane-wave PAW code, using r²SCAN, a meta-GGA functional, with spin. DFT starts from a learned potential's guess (PET-MAD or PET-OMat) where that lies near the starting structure, and from the starting structure too where the guess goes far. A few collinear magnetic orders are tried wherever a moment survives, and the relaxation keeps the starting symmetry unless such an order lowers it. All this is at 0 K, for perfectly ordered crystals, without zero-point energy, spin–orbit coupling, a Hubbard U or long-range dispersion forces. VASP gives the energies, forces and stresses, and our own optimiser moves the atoms and the cell, with the stress corrected for the finite cutoff."}, "values": {"volume_Å3_per_atom": 12.9, "density_g_per_cm3": 5.05, "formation_energy_eV_per_atom": -3.408, "cohesive_energy_eV_per_atom": 6.27, "band_gap_eV": 2.34, "least_direct_gap_eV": 2.62, "magnetic_order": "none"}, "structure": {"cell": {"a": 3.902, "c": 20.342}, "sites": [["Sr", "2a", 0, 0, 0], ["Sr", "4e", 0, 0, 0.1843], ["Ti", "4e", 0, 0, 0.4024], ["O", "2b", 0, 0, 0.5], ["O", "4e", 0, 0, 0.3065], ["O", "8g", 0, 0.5, 0.0961]], "relaxed_in": "r²SCAN", "starting_structure": "a measured one from the Crystallography Open Database", "before_relaxation": {"space_group": "I4/mmm", "cell": {"a": 3.899, "c": 20.4}, "sites": [["Sr", "2a", 0, 0, 0], ["Sr", "4e", 0, 0, 0.185], ["Ti", "4e", 0, 0, 0.405], ["O", "2b", 0, 0, 0.5], ["O", "4e", 0, 0, 0.31], ["O", "8g", 0, 0.5, 0.095]]}}, "measured": ["Measured at an unlisted temperature: a = 3.899 Å and c = 20.400 Å (Roczniki Chemii 33, 239, 1959; COD 1530317). The relaxed volume is 0.1% smaller. In the measured cell, the relaxed fractional coordinates put every atom within 0.08 Å of its measured place."], "notes_on_the_results": {"notes": ["Relaxed Sr₃Ti₂O₇: space group I4/mmm, 12 atoms in the primitive cell, 12.90 Å³ per atom, 5.05 g/cm³", "Neighbours: Sr1 has 12 O at 2.76 Å [SrO₁₂ cuboctahedron]. Sr2 has 9 O (1 at 2.49, 4 at 2.65 and 4 at 2.77 Å). Ti has 6 O (5 at 1.95 and 1 at 1.98 Å) [TiO₆ octahedron]. O1 has 2 Ti at 1.98 Å (180° apart) and 4 Sr at 2.76 Å. O2 has 1 Ti at 1.95 Å and 5 Sr (1 at 2.49 and 4 at 2.77 Å). O3 has 2 Ti at 1.95 Å (178° apart) and 4 Sr (2 at 2.65 and 2 at 2.76 Å). The shortest Sr–Ti distance is 3.27 Å, Sr–Sr 3.75 Å and Ti–Ti 3.90 Å.", "Formation energy: −3.408 eV per atom, from fcc Sr (space group Fm-3m, ferromagnetic in r²SCAN, unlike the real metal; the moments lower it by about 8 meV per atom), ω-Ti (space group P6/mmm, lower in r²SCAN than its usual form) and O₂ molecules.", "Magnetism: no moments survive from a start with parallel spins.", "Band gap (r²SCAN): 2.34 eV, indirect, from the zone-boundary point k = (0.5, 0.5, 0) to Γ. The least direct gap is 2.62 eV, at Γ. Here k is in the reciprocal axes of the conventional cell."]}, "run_times": {"this_calculation": ["VASP, r²SCAN single point, 2 runs (12 atoms): 1.9 min (49 k-points, spin-polarised, light settings) and 2.2 min (128 k-points) on 4 vCPUs (AMD EPYC).", "The learned potential PET-OMat, finite-difference Hessian to precondition DFT's relaxation (12 atoms): 11 s on 4 vCPUs (AMD EPYC).", "VASP, r²SCAN relaxation (12 atoms, 49 k-points, 2 steps): 2.9 min on 4 vCPUs (AMD EPYC).", "VASP, r²SCAN single point with band energies (12 atoms, 64 k-points, bands at 76 k-points): 5.6 min on 4 vCPUs (AMD EPYC).", "Together these used 52 vCPU-minutes."]}}